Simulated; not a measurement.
{"formula": "Sr2Ag3InBi4", "space_group": "P-4m2", "property": "relaxed structure and formation energy", "method": {"name": "r²SCAN+rVV10", "program": "dft"}, "notes": ["A learned potential took the relaxation's first steps, and DFT finished it. No distortion of lower symmetry was looked for, except any that an order of spins or orbitals brings, so the crystal may be unstable against one.", "The hull is built from a list of measured and predicted phases of these elements, in the same method. Most of those were relaxed by a learned potential and then loosely by DFT, which in a few left the potential's cell as it was.", "In our tests the cohesive energies of 22 transition metals missed by 0.4 eV per atom on average, and a compound carries its elements' errors in proportion.", "Without spin–orbit coupling, which lowers free atoms of Tl, Pb, Bi and Po, the cohesive energy is too high.", "The states at the Fermi level are averaged over about 0.1 eV.", "A label such as Ag1 counts that element's sites, in the structure's order.", "The formation energy is relative to fcc Sr (ferromagnetic in r²SCAN+rVV10, unlike the real metal; the moments lower that metal by about 8 meV per Sr atom), fcc Ag, fcc In and rhombohedral Bi.", "Our list of phases has no other structure of this formula, so none was compared."], "caution": "Some of these results are doubtful; see the notes after them.", "values": {"formation_energy_eV_per_atom": -0.337, "energy_above_hull_meV_per_atom": 124, "cohesive_energy_eV_per_atom": 2.96, "band_gap_eV": 0.0, "states_at_fermi_level_per_eV_per_atom": 0.22, "unenhanced_sommerfeld_coefficient_mJ_per_K2_per_mol_of_atoms": 0.53, "density_g_per_cm3": 8.19, "volume_Å3_per_atom": 29.4, "magnetic_order": "none", "formation_energy_with_spin_orbit_eV_per_atom": -0.315, "band_gap_with_spin_orbit_eV": 0.0, "states_at_fermi_level_with_spin_orbit_per_eV_per_atom": 0.28, "dimensions_of_bonding": 3, "is_polar": false, "nearest_neighbours_Å": {"Ag–Bi": 2.75, "In–Bi": 2.99, "Sr–Ag": 3.74}, "neighbours": {"Sr": "6 Ag (4 at 3.74 and 2 at 4.00 Å), 8 Bi (4 at 3.75 and 4 at 3.82 Å) and 2 In at 4.00 Å", "Ag1": "4 Bi at 2.99 Å, 4 In at 3.52 Å and 4 Sr at 4.00 Å", "Ag2": "5 Bi (1 at 2.75 and 4 at 2.92 Å) and 4 Sr at 3.74 Å", "In": "4 Bi at 2.99 Å, 4 Ag at 3.52 Å and 4 Sr at 4.00 Å", "Bi1 and Bi2": "4 Ag at 2.92 Å, 4 Bi at 3.52 Å and 4 Sr at 3.75 Å [distorted cuboctahedron]", "Bi3": "3 Ag (1 at 2.75 and 2 at 2.99 Å), 2 In at 2.99 Å and 4 Sr at 3.82 Å"}, "lowest_mixture_of_other_formulas": [{"formula": "SrBi2", "space_group": "P2_1/m", "share_of_atoms": 0.6, "formation_energy_eV_per_atom": -0.726, "structure_is_by_analogy": true}, {"formula": "Ag3In", "space_group": "Pmmn", "share_of_atoms": 0.4, "formation_energy_eV_per_atom": -0.063, "structure_is_by_analogy": true}], "energy_above_that_mixture_meV_per_atom": 124}, "structure": {"cell": {"a": 4.974, "c": 11.883}, "sites": [["Sr", "2g", 0, 0.5, 0.2637], ["Ag", "1a", 0, 0, 0], ["Ag", "2g", 0, 0.5, 0.6291], ["In", "1b", 0.5, 0.5, 0], ["Bi", "1c", 0.5, 0.5, 0.5], ["Bi", "1d", 0, 0, 0.5], ["Bi", "2g", 0, 0.5, 0.8608]], "relaxed_in": "r²SCAN+rVV10", "before_relaxation": {"source": "a calculated one from the Alexandria database", "space_group": "P-4m2", "cell": {"a": 5.001, "c": 12.279}, "sites": [["Sr", "2g", 0, 0.5, 0.2613], ["Ag", "1a", 0, 0, 0], ["Ag", "2g", 0, 0.5, 0.6318], ["In", "1b", 0.5, 0.5, 0], ["Bi", "1c", 0.5, 0.5, 0.5], ["Bi", "1d", 0, 0, 0.5], ["Bi", "2g", 0, 0.5, 0.8594]]}}, "notes_on_the_results": {"notes": ["The values with spin–orbit coupling rest on a further run, with no atom moved. All the others leave it out. In our tests on four compounds of Pb, formation energies lay 0.12 eV per atom below measured enthalpies on average without the coupling, and 0.03 below with it. The coupling's change in the states at the Fermi level is only rough, above all near a band's edge, since its tetrahedra aren't corrected for the bands' curvature.", "In a separate calculation of its elastic constants at 0 K, a strain lowered the structure's energy, so it came out mechanically unstable. These values are for it undistorted.", "No lower state came from starting with parallel spins.", "Its electrons could fill whole bands, but these overlap the next by at least 1.53 eV."], "on_the_method": {"known_error": "On compounds with a large volume per atom in our tests, it missed measured formation enthalpies by 0.06 eV per atom and volumes by 1.7% on average. Its competing phases and elements may have used any of our builds. Put on one zero, their energies agreed within 0.13 meV per atom in nine of ten, but about one magnetic run in fifty ended in another state."}}, "run_times": {"relaxation_and_ground_state": ["The learned potential PET-MAD, first guess at the structure, which DFT may not use (10 atoms): 13 s on 4 vCPUs (AMD EPYC).", "r²SCAN+rVV10 single point, 5 runs (10 atoms): from 15 s (100 k-points, light settings) to 35 s (294 k-points) on 4 vCPUs (Intel Xeon), summing to 1.9 min.", "r²SCAN+rVV10 relaxation (10 atoms, 128 k-points, 5 steps): 12 s on 16 vCPUs (AMD EPYC).", "r²SCAN+rVV10 single point with band energies (10 atoms, 144 k-points, bands at 102 k-points): 14 s on 16 vCPUs (AMD EPYC).", "r²SCAN+rVV10 single point with density of states (10 atoms, 64 k-points, 512-point k-mesh for the density of states): 18 s on 16 vCPUs (Intel Xeon).", "r²SCAN+rVV10+SOC single point with density of states (10 atoms, 64 k-points, 512-point k-mesh for the density of states): 42 s on 16 vCPUs (Intel Xeon).", "Together these used 32 vCPU-minutes."]}}